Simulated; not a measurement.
{"formula": "GaAl2P3", "space_group": "Cc", "property": "point defect", "of": {"defect": "interstitial H"}, "method": {"name": "r²SCAN supercell at one k-point, searched from several starting structures in PBEsol, corrected for its size, and set against HSE06's band edges", "program": "VASP 6.6.1, with our DFT code for the band edges and the permittivity, and pydefect 0.10.1 for the correction", "known_error": "Hydrogen's levels were 0.07 eV from measured ones on average in eight semiconductors; formation energies were 0.5 eV off for Schottky and Frenkel pairs, nearly all in halides, and a like calculation of neutral oxygen vacancies was 0.8 eV off."}, "notes": ["Charges from +1 to −1 were calculated, in a supercell of 48 atoms whose images lie 10.2 Å apart. There, at one mean-value k-point, away from Γ, VASP relaxed eleven defect structures with PBEsol, and then, with r²SCAN, the best at each charge that the defect held. A relaxation stops, often at its first step in the second functional, once it is predicted to gain under 4 meV more in the first or 8 meV in the second, and that gain is counted. One that runs out of steps may have up to 50 meV left. The size correction (after Kumagai and Oba) uses a static permittivity of 10.1.", "H₂ is taken as no richer than at 1000 K and 1 bar, and all else is at 0 K.", "Only its likeliest places were calculated, so a lower one may have been missed. Only the nearest neighbours are listed, so longer bonds may be left out.", "The remaining notes are on the crystal's structure and ground state.", "The gap in r²SCAN is typically 20 to 30% too narrow, by our tests."], "values": {"host_band_gap_eV": 2.29, "stable_charges": [1, -1], "transition_levels": [{"charges": "+1/-1", "above_valence_band_eV": 1.28, "below_conduction_band_eV": 1.01}], "formation_energy_with_fermi_level_at_valence_band_top_eV": {"+1": 0.94, "0": 2.97, "-1": 3.51}, "formation_energy_with_fermi_level_in_mid_gap_eV": 2.09, "growth_for_these_energies": {"favours_the_defect": "most", "chemical_potentials_from_elements_at_0_K_eV": {"H": -0.71}, "in_equilibrium_with": ["H₂ gas at 1000 K and 1 bar"]}}, "structure": {"cell": {"a": 6.702, "b": 11.606, "c": 6.701, "beta": 109.48}, "sites": [["Ga", "4a", 0, 0.083, 0], ["Al", "4a", 0.0002, 0.2499, 0.5001], ["Al", "4a", 0.4996, 0.0834, 0.5], ["P", "4a", 0.3749, 0.4168, 0.1252], ["P", "4a", 0.3752, 0.2503, 0.6251], ["P", "4a", 0.3749, 0.0834, 0.125]], "relaxed_in": "r²SCAN", "starting_structure": "a calculated one from the Alexandria database"}, "ground_state": {"method": "r²SCAN", "program": "our DFT code", "energy_above_hull_meV_per_atom": 3, "magnetic_order": "none"}, "notes_on_the_results": {"notes": ["Aligned by the mean electrostatic potential, HSE06's valence-band top lies 0.30 eV below r²SCAN's, and its conduction-band bottom 0.07 eV above r²SCAN's, whose gap is 1.93 eV with the supercell's settings. Unless it is said below, a deep level stays put while those edges move, so its depth changes by that edge's shift.", "The level (+1/−1) takes more than one electron at once (negative U), and there the charge 0 lies 0.74 eV higher.", "At a charge of +1, it has 1 P at 1.40 Å. At a charge of −1, it has 3 Al at 1.86 to 2.18 Å."]}, "run_times": {"this_property": ["Our DFT code, r²SCAN single point (12 atoms, 36 k-points): 8 s on 4 vCPUs (AMD EPYC).", "Our DFT code, HSE06 single point with band energies (12 atoms, 36 k-points, bands at 2 k-points): 63 s on 16 vCPUs (AMD EPYC).", "Our DFT code, r²SCAN single point with band energies (12 atoms, 84 k-points, bands at 4 k-points): 11 s on 4 vCPUs (AMD EPYC).", "Our DFT code, r²SCAN DFPT Γ-point phonons, permittivity and Born charges with their ground state (12 atoms, 4×4×4 k-mesh, 6×6×6 k-mesh for the density and further k-points of its own for the field's response): 83 s on 16 vCPUs (AMD EPYC).", "pydefect, finite-size charge corrections, 11 runs: 2 to 3 s each on 4 vCPUs, summing to 23 s.", "Its runs, timed or not, include those on the perfect crystal, and any on an element, but not those behind its hull of competing phases."]}}